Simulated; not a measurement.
{"formula": "Ag3CoPd3O8", "space_group": "C2/m", "property": "a calculation that gave no result", "of": {"calculation": "magnetocrystalline anisotropy", "settings": {"functional": "r2SCAN", "self-consistent": false}}, "method": {"name": "magnetocrystalline anisotropy, for the crystal as relaxed in r²SCAN+U (U = 2.3 eV on Co)", "program": "dft"}, "notes": ["The remaining notes are on the crystal's structure and ground state.", "r²SCAN+U can choose the wrong magnetic order, or give one to a crystal that really has none."], "caution": "The crystal's structure or ground state is in some doubt; see the notes after the results.", "structure": {"cell": {"a": 10.578, "b": 6.053, "c": 6.413, "beta": 116.08}, "sites": [["Ag", "2a", 0, 0, 0], ["Ag", "4e", 0.25, 0.25, 0], ["Co", "2c", 0, 0, 0.5], ["Pd", "2d", 0, 0.5, 0.5], ["Pd", "4f", 0.25, 0.25, 0.5], ["O", "4i", 0.1976, 0, 0.7084], ["O", "4i", 0.2878, 0, 0.3236], ["O", "8j", 0.0356, 0.2299, 0.3274]], "relaxed_in": "r²SCAN+U (U = 2.3 eV on Co)", "starting_structure": "a calculated one from the Alexandria database"}, "ground_state": {"method": "r²SCAN+U", "program": "dft", "energy_above_hull_meV_per_atom": 123, "magnetic_order": "ferromagnetic"}, "notes_on_the_results": {"notes": ["The anisotropy is not settled, since the spins' response to spin–orbit coupling could not be solved.", "The remaining notes are on the crystal's structure and ground state.", "The crystal comes out as a metal with its U, which suits insulators: a U favours moments, and an order of charges or orbitals that would open a gap can be missed."]}, "run_times": {"this_calculation": ["r²SCAN single point with force-theorem magnetic anisotropy, stopped by an error (15 atoms, 6×6×6 k-mesh, spin-polarised): 2.5 min on 16 vCPUs (Intel Xeon)."]}}